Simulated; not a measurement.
{"formula": "La2HfO5", "space_group": "C2/c", "property": "refractive index and optical absorption", "method": {"name": "r²SCAN by independent particles, moved to HSE06's gap, without excitons, local fields, phonons or spin–orbit coupling", "program": "dft", "known_error": "In our tests on 54 crystals with direct gaps over 1.2 eV, it missed the refractive index measured below the gap by 3% on average, while Abbe numbers were about a quarter too high, and absorption near the edge was often only half the measured."}, "notes": ["r²SCAN misplaces the f levels of La, so the transitions from or to them are unreliable.", "The remaining notes are on the crystal's structure and ground state.", "The gap in r²SCAN is typically 20 to 30% too narrow, by our tests."], "caution": "The crystal's structure or ground state is in some doubt; see the notes after the results.", "structure": {"cell": {"a": 11.718, "b": 5.624, "c": 7.889, "beta": 110.5}, "sites": [["La", "8f", 0.1712, 0.4739, 0.3325], ["Hf", "4a", 0, 0, 0], ["O", "4e", 0, 0.1319, 0.25], ["O", "8f", 0.1367, 0.2475, 0.0347], ["O", "8f", 0.1473, 0.2409, 0.6031]], "relaxed_in": "r²SCAN", "starting_structure": "a calculated one from the Alexandria database"}, "values": {"refractive_index_at_long_wavelengths": 2.01, "electronic_permittivity": 4.05, "refractive_index_at_589_nm": 2.05, "refractive_index_at_589_nm_by_polarisation": {"nearly perpendicular to the ab plane": 2.03, "along b": 2.06, "at 5° from a": 2.06}, "birefringence_at_long_wavelengths": 0.033, "birefringence_at_589_nm": 0.037, "abbe_number": 40, "onset_of_direct_absorption_at_1_per_μm_eV": 5.27, "onset_above_band_gap_eV": 0.42, "onset_of_direct_absorption_at_10_per_μm_eV": 5.92, "direct_absorption_at_589_nm_per_μm": 0, "efficiency_of_an_ideal_solar_cell_0.5_μm_thick_by_direct_absorption_percent": 0.0}, "ground_state": {"method": "r²SCAN", "program": "dft", "energy_above_hull_meV_per_atom": 49, "magnetic_order": "none"}, "notes_on_the_results": {"notes": ["Every transition is moved up by 1.07 eV, which makes the least direct gap 4.90 eV, as in HSE06. The band gap in HSE06 is 4.86 eV, and without phonons nothing is absorbed between the two.", "The transition across r²SCAN's least direct gap, at Γ, is weak: its Kane energy 2|p|²/m is 0.15 eV, as a mean over polarisations. The first transition at that point whose mean Kane energy is 1 eV or more lies 1.74 eV higher.", "Direct absorption that is under 1 per μm, but can still matter in a thick piece, begins at the least direct gap of 4.90 eV.", "Some polarisation reaches 1 per μm at 5.18 eV, and at 5.35 eV all of them do, a spread of 0.18 eV. The first polarisation lies at 32° from a and the last along b, 90° apart.", "Up to 12 eV, the mean ε₂, smoothed, has peaks of 5.7 at 8.4 eV and 5.9 at 10.2 eV.", "The onsets share the error of HSE06's gap. In our tests on crystals other than halides to which it gave 4 to 6 eV, HSE06 missed 14 measured band gaps by 0.4 eV on average, nearly always too narrow, and 28 edges of absorption by as much, either way.", "The remaining notes are on the crystal's structure and ground state.", "Another structure of this formula, one from the Materials Project in space group Pnma, lies 22 meV per atom below the crystal."]}, "run_times": {"this_property": ["HSE06 single point with band energies (16 atoms, 30 k-points, bands at 6 k-points): 30 s on 16 vCPUs (AMD EPYC).", "r²SCAN single point with independent-particle optics, 2 runs (16 atoms, 72 k-points): 26 s (1 k-point for the optics, 87 empty bands) and 9.0 min (110 empty bands) on 4 vCPUs (AMD EPYC).", "Together these used 46 vCPU-minutes."]}}